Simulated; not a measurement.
{"formula": "RbLaTa2O7", "space_group": "P4/mmm", "property": "quasiparticle band gap", "method": {"name": "G₀W₀ from r²SCAN, without phonons or spin–orbit coupling, but for the values that name the coupling", "program": "dft", "known_error": "In our tests on 47 oxides of early transition metals, G₀W₀ from r²SCAN was nearly always too wide: by 0.3 eV on average against ten band gaps, and by 1.2 against 37 edges of absorption. With Ti, V or Cr that is probably partly because our basis is incomplete."}, "notes": ["For the gap with spin–orbit coupling, each band edge is moved as the coupling moves it in r²SCAN.", "Excitons absorb light below this gap: by some tens of meV in a covalent semiconductor, by up to several tenths of an eV in an oxide, and by 1 to 4 eV where molecular ions or separate groups, such as NO₂⁻ or VO₄³⁻, hold them.", "The DFT code gives the quasiparticle levels, and our own scripts extrapolate them in plane waves and k-points and interpolate them onto a denser mesh of k-points."], "caution": "Some of these results are doubtful; see the notes after them.", "values": {"band_gap_eV": 4.39, "gap_type": "indirect", "valence_top_at": "A", "conduction_bottom_at": "Γ", "least_direct_gap_eV": 4.67, "least_direct_gap_at": "Γ", "numerical_error_eV": 0.08, "quasiparticle_weight_at_valence_top": 0.77, "quasiparticle_weight_at_conduction_bottom": 0.82, "gap_between_the_same_states_in_r²SCAN_eV": 2.85, "gap_between_the_same_states_with_bare_exchange_eV": 12.8, "band_gap_with_spin_orbit_eV": 4.39, "least_direct_gap_with_spin_orbit_eV": 4.61}, "measured": ["Measured: band gap 3.88 eV (powder, diffuse reflectance).", "Measured: optical gap 3.88 eV (roughly, at an unstated temperature, from a Tauc plot, on a powder)."], "structure": {"cell": {"a": 3.876, "c": 11.238}, "sites": [["Rb", "1a", 0, 0, 0], ["La", "1b", 0, 0, 0.5], ["Ta", "2h", 0.5, 0.5, 0.2961], ["O", "1d", 0.5, 0.5, 0.5], ["O", "2h", 0.5, 0.5, 0.1375], ["O", "4i", 0, 0.5, 0.3345]], "relaxed_in": "r²SCAN", "starting_structure": "a calculated one from the Materials Project"}, "ground_state": {"method": "r²SCAN", "program": "dft", "energy_above_hull_meV_per_atom": 14, "band_gap_eV": 2.84, "band_gap_with_spin_orbit_eV": 2.84, "magnetic_order": "none"}, "notes_on_the_results": {"notes": ["In r²SCAN the valence-band top is at M, where G₀W₀'s band is too near its own top to tell which is higher.", "On 72 k-points, with the screening and the empty bands cut off at 100 eV, G₀W₀'s gap is an unconverged 3.99 eV. Extrapolating the mesh, from 36 and 72 points, changes that by +0.01 eV. Extrapolating the basis, by runs with harder PAW files and cutoffs of up to 260 eV on a coarser mesh, and by a remainder that is fitted to higher cutoffs in small cells, changes it by +0.39 eV. The numerical error is about ±0.08 eV, mostly from the basis.", "Spin–orbit coupling changes r²SCAN's gap by under 0.02 eV."]}, "run_times": {"this_property": ["G₀W₀@r²SCAN quasiparticle energies with their ground state, 6 runs (11 atoms): from 6 s (4 k-points, 427 bands, 100 eV screening cutoff) to 85 s (4 k-points, 1,665 bands, 260 eV screening cutoff) on 4 vCPUs (Intel Xeon), summing to 3.0 min.", "G₀W₀@r²SCAN quasiparticle energies with their ground state (11 atoms, 72 k-points, 427 bands, 100 eV screening cutoff): 38 s on 16 vCPUs (Intel Xeon).", "r²SCAN single point with band energies, 2 runs (11 atoms, 50 k-points): 7 s (bands at 10 k-points) and 7 s (bands at 8 k-points) on 4 vCPUs (Intel Xeon).", "r²SCAN+SOC single point with band energies (11 atoms, 50 k-points, with a search for the band edges over many further k-points): 11 s on 16 vCPUs (Intel Xeon).", "Together these used 26 vCPU-minutes."]}}